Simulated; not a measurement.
{"formula": "Ag2In2Se3S", "space_group": "C2", "property": "Pockels effect", "method": {"name": "r²SCAN perturbation theory for χ⁽²⁾, the Raman tensors and the Born charges, and r²SCAN+rVV10 finite displacements for the vibrations at Γ, in a clamped cell at 0 K and at low optical frequency", "program": "The DFT code, with our own scripts for combining those by Veithen, Gonze and Ghosez's formula", "known_error": "The error of these figures isn't known, since our tests against measurement counted no such run."}, "notes": ["The remaining notes are on the crystal's structure and ground state.", "r²SCAN+rVV10 puts Cu's and Ag's filled d levels too high, so such a compound's gap is typically 0.6 to 1.1 eV too narrow, and can close."], "caution": "Some of these results are doubtful; see the notes after them.", "structure": {"cell": {"a": 13.032, "b": 6.131, "c": 5.966, "beta": 117.44}, "sites": [["Ag", "4c", 0.1118, 0, 0.8065], ["In", "4c", 0.1266, 0.5084, 0.3721], ["Se", "2a", 0, 0.7637, 0], ["Se", "4c", 0.2403, 0.2386, 0.2365], ["S", "2b", 0, 0.292, 0.5]], "relaxed_in": "r²SCAN+rVV10", "starting_structure": "a calculated one, made by putting other elements into a structure from the Materials Project or the Crystallography Open Database and relaxing it with the learned potential PET-OMat"}, "values": {"largest_r_pm_per_V": null, "largest_n3r_pm_per_V": null, "largest_n3r_over_the_permittivity_along_the_field_pm_per_V": null}, "ground_state": {"method": "r²SCAN+rVV10", "program": "dft", "energy_above_hull_meV_per_atom": 2, "magnetic_order": "none"}, "notes_on_the_results": {"notes": ["This run failed a check, so its figures are only in these notes, as calculated, and aren't given as values. In r²SCAN+rVV10 the least direct gap is only 0.60 eV, which is too small for us to rely on a response of third order.", "The electrons' response keeps r²SCAN's own gap, which is about 0.6 eV on its k-mesh, though a mesh can miss the band edges. The cell is clamped, as above its acoustic resonances, so the part that a piezoelectric strain adds is left out.", "r in pm/V, with its electrons' and its ions' parts in brackets, and x along a, y along b and z normal to both: r₃₂ = −3.46 (−0.55, −2.91), r₄₁ = −3.20 (−1.49, −1.71), r₄₃ = −3.16 (−0.55, −2.61), r₁₂ = +3.01 (+2.13, +0.87), r₆₁ = +2.74 (+2.15, +0.59), r₅₂ = −2.64 (−1.48, −1.16), and the other independent entries are smaller.", "The largest coefficient for any polarisation of the light and direction of the field is 4.99 pm/V, for light polarised at θ = 38° from z and φ = 70° from x, and a field at θ = 47° from z and φ = 51° from x. The clamped permittivity along that field is 11.1.", "Of that coefficient, taken as positive, the electrons give +1.19 pm/V and the ions +3.81. The ions' largest parts come from the vibrations at 30 cm⁻¹ (+0.93 pm/V, with its kinetic energy 67% on Ag and 19% on Se), 98 cm⁻¹ (+0.65 pm/V, with 40% on Ag, 34% on In and 25% on Se) and 197 cm⁻¹ (+0.58 pm/V, with 43% on In, 40% on Se and 14% on S).", "The electrons' refractive index n at low frequency is 2.773 for light polarised along b; 2.775 at θ = 16° from z and φ = 180° from x; 2.783 at θ = 74° from z and φ = 0° from x (x lies along a, and z is normal to a and b). A field E changes the refractive index n by −n³rE/2.", "The product n³r reaches 107 pm/V, for about the same light and field as r.", "The ratio of n³r to the clamped permittivity along the field reaches 9.71 pm/V, for light polarised at θ = 36° from z and φ = 63° from x, and a field at θ = 50° from z and φ = 65° from x. There n is 2.777, the clamped permittivity is 10.9, and r is 4.95 pm/V, of which the electrons give +1.16 pm/V and the ions +3.78. The ions' largest parts come from the vibrations at 30 cm⁻¹ (+0.72 pm/V, with its kinetic energy 67% on Ag and 19% on Se) and 25 cm⁻¹ (+0.57 pm/V, with 76% on Ag and 14% on Se)."]}, "run_times": {"this_property": ["r²SCAN DFPT Raman tensors and χ⁽²⁾ with their ground state (8 atoms, 4×4×4 k-mesh, 7×7×7 k-mesh for the density and further k-points of its own for the field's response): 23 min on 16 vCPUs (AMD EPYC).", "r²SCAN+rVV10 finite-difference Γ-point phonons with their ground state (8 atoms, 200 k-points): 3.0 min on 16 vCPUs (AMD EPYC).", "r²SCAN DFPT permittivity and Born charges with their ground state (8 atoms, 200 k-points, further k-points of its own for the field's response): 90 s on 16 vCPUs (AMD EPYC).", "Together these used 7.4 vCPU-hours."]}}